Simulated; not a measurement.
{"material": "amorphous SiO₂/largely crystalline HfO₂ with an oxide layer of Sc, at 3.6×10¹⁴ cations/cm²", "family": "thinner and thicker dipole layers between amorphous silica and largely crystalline hafnia", "design": {"dopant": "Sc", "codopant": null, "share": 50, "cations": 4}, "added_cations_1e14_per_cm2": {"Sc": 3.63}, "method": "Learned potentials made this structure. NEP89 quenched the two films, and PET-MAD relaxed them, and then, with every mass set to 25 u, melted the middle of the stack at 5000 K, held it at 3200 K for 4.5 ps, cooled it to 1400 K in 9 ps and then to 100 K, and relaxed it. r²SCAN at 500 eV (PAW, Γ point, dipole correction) then relaxed it for up to 12 steps, towards 0.12 eV/Å. Atoms tagged 0 stayed where the potentials put them, and those tagged 2 moved as one body. The undoped stacks' and crystalline oxides' values were calculated beforehand in the DFT code, with the same PAW files. A threshold shift is the vacuum step of a blank, which is the same stack with a layer of HfO₂, less this stack's. The blank's layer has as many cations as this one. What HSE06 adds to the blank is taken from a blank with eight. No cell was tested for whether bonds still join the silica to the hafnia.", "check_against_measurements": "At this dose the method failed its check. With La, Al and Y, mean shifts from the blank were 0.165 V off, where predicting no shift gives 0.166, though the three came out in the measured order. From the stack with no layer, which wasn't the check's zero, they were 0.05 V off. The measured values were interpolated or scaled from other doses, and the other elements and quantities are unchecked at this one. Measured with Sc alone, in other stacks: −0.05 V for a whole film of its oxide, with fixed charge taken out (Adachi et al., ECS Transactions 11(4), 157, 2007).", "limits": "There is no silicon channel, gate metal or fixed charge, and the layer was put at the interface by hand. The potentials have no explicit long-range electrostatics. PET-MAD's energies favour large dipoles more than r²SCAN's do, so it probably exaggerates differences between layers. The slab's free faces can set its gap. The melt's height is fixed by an assumed volume for each oxide, which the added thickness mostly repeats.", "note": "This is one small glass. Its step scatters from glass to glass by 0.6 to 1.2 V, depending on the layer, so only the mean of many is a prediction. A state's shares are as the DFT code divides it among the atoms, and another division would give other shares.", "zero_of_the_shifts": "The blank only adds HfO₂ to HfO₂, which should shift nothing, yet its vacuum step lies 0.21 ± 0.05 V from that of the stack with no layer, for an unknown cause. So the zero of these shifts is unsure by about that much, and those from the blank were mostly more negative than the measured ones. This layer's mean shift is negative from the blank and positive from the stack with no layer, so the calculation doesn't show which way it moves a threshold.", "threshold_shift_of_all_cells_V": {"mean": -0.007, "standard_error": 0.067, "cells": 128, "mean_from_the_stack_with_no_layer": 0.206}, "r2SCAN": {"vacuum_step_hafnia_less_silica_eV": -1.157, "slab_gap_eV": 4.005, "highest_filled_state_shares": {"Si": 0.0, "O": 0.95, "Hf": 0.04, "Sc": 0.01}, "lowest_empty_state_shares": {"Si": 0.0, "O": 0.46, "Hf": 0.5, "Sc": 0.03}, "threshold_shift_V": -0.103, "largest_force_left_eV_per_angstrom": 0.111, "dopants": {"Sc": {"effective_coordination_number": 4.67, "oxygen_bond_angstrom": 2.053, "share_of_its_oxygens_on_Si": 0.22, "share_of_its_oxygens_on_Hf": 0.94}}, "Si_O_Si_bridges": 42, "oxygens_on_one_Si": 12, "O_O_bonds": 0}, "structure_from_the_learned_potentials": {"cell_angstrom": [10.5, 10.5, 28.0], "elements": "Si O Si O O O O O O Si O O O O Si Si O Si O Si O O O O Si O Si Si O O Si O O Si Si Si O O O Si O Si O O O Si Si Si Si O O O O O O O O O O O Si Si O O Si O O Si O O O O O O O Hf Hf O O Hf O O O Hf O O Hf O Hf O O Hf O Hf O O Hf Hf O O Hf O O Hf O O O O Hf Hf Hf O O O O O Hf O Hf O O O O O O O O Hf Hf O O O Hf Hf Hf O O O O O O Hf Hf O O O O O Sc O Sc Sc O Sc", "tags": "0001010000110101000111100111100111110110010100100001100100011101111000111121211111212121212121111122121121212222111221222221121112212212122212221111111111", "positions_angstrom": [[9.522, 5.212, 6.698], [1.116, 10.161, 7.908], [8.882, 2.516, 6.691], [10.137, 8.378, 12.679], [2.77, 6.05, 5.865], [8.19, 2.701, 12.876], [8.828, 3.955, 5.914], [6.67, 3.954, 9.264], [2.35, 8.626, 5.983], [1.227, 9.735, 6.318], [9.438, 5.763, 13.192], [7.139, 6.03, 13.936], [7.623, 1.512, 6.424], [4.627, 8.307, 10.325], [9.323, 7.994, 6.637], [3.346, 4.404, 9.461], [2.025, 3.406, 5.603], [4.542, 7.228, 9.148], [2.175, 1.933, 7.653], [2.962, 0.174, 11.34], [8.634, 1.357, 10.716], [0.772, 1.774, 9.818], [2.536, 1.697, 11.817], [5.944, 7.46, 8.329], [6.15, 8.318, 6.949], [4.477, 10.292, 11.833], [1.125, 8.16, 11.959], [9.849, 7.956, 9.755], [2.866, 0.262, 9.71], [8.635, 5.38, 8.065], [1.447, 2.0, 6.196], [6.908, 9.825, 10.749], [6.143, 2.266, 11.313], [6.17, 0.657, 15.411], [9.086, 2.718, 11.461], [1.444, 2.636, 11.049], [1.71, 0.561, 5.475], [4.268, 3.107, 9.719], [6.526, 1.015, 13.851], [3.375, 7.465, 6.433], [9.518, 6.581, 5.855], [6.491, 2.38, 12.917], [7.717, 8.217, 6.53], [4.178, 5.768, 9.811], [3.365, 7.484, 8.059], [2.111, 4.739, 6.579], [8.594, 5.519, 14.537], [8.258, 4.146, 9.04], [6.875, 0.624, 7.59], [3.033, 4.495, 7.874], [9.944, 7.774, 8.143], [5.629, 3.419, 13.741], [0.116, 2.806, 11.983], [5.924, 9.937, 7.042], [8.842, 2.826, 8.288], [9.568, 9.51, 10.194], [4.935, 7.755, 5.978], [0.576, 4.932, 7.077], [10.242, 9.147, 5.949], [8.655, 7.144, 10.502], [8.263, 10.425, 10.054], [5.798, 2.666, 9.745], [5.98, 1.523, 8.582], [0.793, 7.632, 10.442], [5.549, 9.124, 11.38], [8.855, 4.04, 10.551], [4.705, 1.11, 15.954], [1.67, 0.915, 8.806], [10.326, 1.927, 6.319], [8.086, 10.448, 8.435], [2.064, 4.028, 10.438], [2.622, 8.031, 16.748], [4.495, 6.066, 14.843], [10.032, 8.871, 16.966], [1.408, 4.831, 22.52], [9.386, 2.332, 14.91], [8.413, 6.276, 20.99], [6.544, 6.926, 16.552], [4.69, 8.894, 18.108], [6.003, 7.658, 14.689], [6.166, 3.889, 17.05], [3.354, 3.398, 16.396], [6.656, 2.44, 20.514], [9.986, 3.159, 18.565], [1.401, 2.388, 22.458], [4.024, 8.609, 14.664], [3.156, 3.683, 22.096], [8.144, 6.564, 18.757], [6.658, 3.69, 22.101], [1.794, 5.696, 15.916], [4.911, 10.082, 22.517], [3.305, 2.068, 17.884], [10.154, 7.683, 20.499], [3.937, 9.679, 16.432], [8.114, 3.864, 18.699], [1.469, 6.594, 18.748], [0.414, 6.92, 16.917], [8.967, 0.045, 17.219], [6.661, 10.41, 20.704], [8.414, 10.088, 22.515], [6.776, 2.409, 18.278], [3.161, 5.154, 20.705], [7.961, 8.398, 14.15], [6.607, 7.85, 18.362], [10.157, 10.409, 20.693], [5.022, 1.533, 18.818], [3.156, 2.433, 20.509], [1.867, 9.626, 11.913], [4.911, 1.025, 20.995], [10.161, 8.937, 22.083], [1.408, 1.022, 20.982], [10.149, 2.437, 20.503], [9.869, 2.084, 16.878], [8.371, 4.084, 15.278], [6.066, 9.559, 15.658], [8.409, 2.395, 22.466], [4.911, 6.272, 20.993], [2.113, 7.153, 12.736], [3.162, 8.935, 22.087], [6.671, 7.688, 20.508], [3.164, 7.682, 20.504], [3.163, 10.406, 20.696], [4.905, 4.834, 22.525], [2.589, 0.371, 17.336], [7.554, 9.494, 18.016], [1.41, 7.64, 22.452], [8.548, 1.322, 18.861], [8.308, 7.28, 12.468], [2.673, 7.085, 14.64], [8.42, 7.644, 22.465], [6.66, 5.161, 20.711], [6.111, 8.06, 12.478], [8.408, 1.029, 20.988], [1.41, 6.268, 20.986], [3.314, 7.363, 18.493], [4.904, 2.39, 22.47], [10.265, 4.837, 17.454], [4.916, 7.641, 22.463], [8.41, 4.838, 22.522], [10.159, 5.155, 20.701], [4.945, 6.363, 18.873], [6.666, 8.938, 22.093], [10.156, 3.684, 22.092], [1.412, 10.082, 22.507], [0.598, 3.06, 14.693], [1.516, 2.876, 18.319], [7.277, 1.324, 16.453], [9.14, 6.422, 15.803], [4.977, 4.211, 15.436], [0.836, 7.8, 15.046], [1.354, 3.856, 16.31], [9.762, 8.879, 14.728], [9.34, 0.303, 15.118], [7.917, 5.291, 17.261]]}, "structure_after_r2SCAN": {"cell_angstrom": [10.5, 10.5, 28.0], "elements": "Si O Si O O O O O O Si O O O O Si Si O Si O Si O O O O Si O Si Si O O Si O O Si Si Si O O O Si O Si O O O Si Si Si Si O O O O O O O O O O O Si Si O O Si O O Si O O O O O O O Hf Hf O O Hf O O O Hf O O Hf O Hf O O Hf O Hf O O Hf Hf O O Hf O O Hf O O O O Hf Hf Hf O O O O O Hf O Hf O O O O O O O O Hf Hf O O O Hf Hf Hf O O O O O O Hf Hf O O O O O Sc O Sc Sc O Sc", "tags": "0001010000110101000111100111100111110110010100100001100100011101111000111121211111212121212121111122121121212222111221222221121112212212122212221111111111", "positions_angstrom": [[9.522, 5.212, 6.698], [1.116, 10.161, 7.908], [8.882, 2.516, 6.691], [10.235, 8.493, 12.606], [2.77, 6.05, 5.865], [8.257, 2.857, 12.82], [8.828, 3.955, 5.914], [6.67, 3.954, 9.264], [2.35, 8.626, 5.983], [1.227, 9.735, 6.318], [9.57, 5.947, 13.008], [7.354, 6.3, 13.985], [7.623, 1.512, 6.424], [4.648, 8.331, 10.306], [9.323, 7.994, 6.637], [3.348, 4.416, 9.459], [2.025, 3.406, 5.603], [4.542, 7.228, 9.148], [2.175, 1.933, 7.653], [3.027, 0.233, 11.299], [8.654, 1.39, 10.708], [0.796, 1.783, 9.837], [2.592, 1.741, 11.806], [5.944, 7.46, 8.329], [6.15, 8.318, 6.949], [4.546, 10.364, 11.76], [1.207, 8.227, 11.896], [9.896, 8.011, 9.736], [2.908, 0.305, 9.675], [8.635, 5.38, 8.065], [1.447, 2.0, 6.196], [6.96, 9.846, 10.723], [6.173, 2.322, 11.292], [6.373, 0.994, 15.387], [9.126, 2.754, 11.422], [1.479, 2.658, 11.058], [1.71, 0.561, 5.475], [4.266, 3.114, 9.702], [6.575, 1.218, 13.788], [3.375, 7.465, 6.433], [9.518, 6.581, 5.855], [6.574, 2.562, 12.863], [7.717, 8.217, 6.53], [4.186, 5.775, 9.813], [3.365, 7.484, 8.059], [2.111, 4.739, 6.579], [8.867, 5.793, 14.434], [8.258, 4.146, 9.04], [6.875, 0.624, 7.59], [3.033, 4.495, 7.874], [9.944, 7.774, 8.143], [5.79, 3.697, 13.626], [0.143, 2.789, 12.013], [5.924, 9.937, 7.042], [8.842, 2.826, 8.288], [9.637, 9.575, 10.162], [4.935, 7.755, 5.978], [0.576, 4.932, 7.077], [10.242, 9.147, 5.949], [8.68, 7.226, 10.453], [8.307, 10.456, 10.04], [5.794, 2.675, 9.734], [5.98, 1.523, 8.582], [0.852, 7.687, 10.389], [5.587, 9.17, 11.331], [8.932, 4.071, 10.511], [4.927, 1.497, 15.937], [1.67, 0.915, 8.806], [10.326, 1.927, 6.319], [8.086, 10.448, 8.435], [2.067, 4.054, 10.441], [2.841, 8.416, 16.652], [4.719, 6.458, 14.786], [10.231, 9.228, 16.816], [1.71, 5.341, 22.372], [9.781, 2.658, 14.691], [8.715, 6.786, 20.842], [6.833, 7.331, 16.473], [4.921, 9.309, 17.992], [6.197, 8.021, 14.634], [6.474, 4.318, 16.893], [3.645, 3.836, 16.291], [6.958, 2.951, 20.366], [10.275, 3.57, 18.386], [1.703, 2.898, 22.31], [4.231, 9.004, 14.535], [3.458, 4.194, 21.949], [8.437, 7.044, 18.614], [6.96, 4.201, 21.953], [2.043, 6.11, 15.769], [5.213, 10.592, 22.369], [3.598, 2.459, 17.736], [10.456, 8.193, 20.352], [4.11, 10.059, 16.328], [8.418, 4.313, 18.544], [1.741, 7.023, 18.631], [0.716, 7.333, 16.796], [9.265, 0.47, 17.068], [6.963, 10.92, 20.556], [8.715, 10.598, 22.367], [7.073, 2.861, 18.136], [3.463, 5.665, 20.557], [8.068, 8.757, 13.98], [6.882, 8.332, 18.228], [10.459, 10.92, 20.545], [5.32, 1.992, 18.689], [3.457, 2.944, 20.361], [1.932, 9.7, 11.87], [5.213, 1.535, 20.847], [10.462, 9.447, 21.935], [1.71, 1.532, 20.834], [10.451, 2.947, 20.355], [10.17, 2.473, 16.68], [8.758, 4.365, 15.177], [6.246, 9.9, 15.659], [8.711, 2.905, 22.318], [5.213, 6.783, 20.846], [2.249, 7.246, 12.63], [3.464, 9.446, 21.939], [6.973, 8.199, 20.36], [3.466, 8.192, 20.356], [3.464, 10.916, 20.548], [5.207, 5.344, 22.377], [2.803, 0.77, 17.25], [7.839, 9.969, 17.907], [1.712, 8.15, 22.305], [8.859, 1.787, 18.701], [8.382, 7.476, 12.405], [2.902, 7.459, 14.488], [8.722, 8.155, 22.317], [6.962, 5.671, 20.563], [6.16, 8.13, 12.435], [8.71, 1.539, 20.84], [1.712, 6.778, 20.838], [3.598, 7.752, 18.37], [5.205, 2.901, 22.323], [10.569, 5.263, 17.313], [5.218, 8.151, 22.315], [8.712, 5.349, 22.374], [10.461, 5.665, 20.553], [5.254, 6.8, 18.74], [6.968, 9.448, 21.945], [10.458, 4.195, 21.945], [1.713, 10.592, 22.36], [1.004, 3.385, 14.535], [1.798, 3.266, 18.161], [7.524, 1.692, 16.329], [9.444, 6.812, 15.598], [5.255, 4.61, 15.304], [1.123, 8.278, 14.9], [1.649, 4.256, 16.165], [9.908, 9.158, 14.625], [9.6, 0.636, 14.956], [8.192, 5.754, 17.147]]}, "run_times": ["melt and quench of 2 cells with the learned potential PET-MAD, 64 runs (154 atoms): 1,883 to 4,346 s each on 4 vCPUs (AMD EPYC, Intel Xeon).", "r²SCAN relaxation, 128 runs (154 atoms): 101 to 874 s each on 16 vCPUs (AMD EPYC, Intel Xeon).", "HSE06 single point, 4 runs (154 atoms): 328 to 434 s each on 16 vCPUs (AMD EPYC)."]}